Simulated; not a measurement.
{"material": "amorphous SiO₂/largely crystalline HfO₂ with an oxide layer of 50% Ag and 50% V", "family": "dipole layers between amorphous silica and largely crystalline hafnia", "design": {"dopant": "Ag", "codopant": "V", "share": 50}, "added_cations_1e14_per_cm2": {"Ag": 3.63, "V": 3.63}, "method": "Learned potentials made this structure. NEP89 quenched the two films, and PET-MAD relaxed them, and then, with every mass set to 25 u, melted the middle of the stack at 5000 K, held it at 3200 K for 4.5 ps, cooled it to 1400 K in 9 ps and then to 100 K, and relaxed it. r²SCAN at 500 eV (PAW, Γ point, dipole correction) then relaxed it for up to 12 steps, towards 0.12 eV/Å. Atoms tagged 0 stayed where the potentials put them, and those tagged 2 moved as one body. The undoped stacks' and crystalline oxides' values were calculated beforehand in the DFT code, with the same PAW files. A threshold shift is the vacuum step of a blank, which is the same stack with a layer of HfO₂, less this stack's.", "check_against_measurements": "This method missed its check: for six elements, differences between mean shifts were 0.32 V off, where 0.25 was allowed and predicting no change gives 0.44. That supports a large change's direction, and not its size. The other quantities are unchecked. No measured shift was compared for Ag. No measured shift was compared for V.", "limits": "There is no silicon channel, gate metal or fixed charge, and the layer was put at the interface by hand. The potentials have no explicit long-range electrostatics. PET-MAD's energies favour large dipoles more than r²SCAN's do, so it probably exaggerates differences between layers. The slab's free faces can set its gap. The melt's height is fixed by an assumed volume for each oxide, which the added thickness mostly repeats.", "note": "This is one small glass. Its step scatters from glass to glass by 0.6 to 1.2 V, depending on the layer, so only the mean of many is a prediction. A state's shares are as the DFT code divides it among the atoms, and another division would give other shares.", "zero_of_the_shifts": "The blank only adds HfO₂ to HfO₂, which should shift nothing, yet its vacuum step lies 0.26 ± 0.05 V from that of the stack with no layer, for an unknown cause. So the zero of these shifts is unsure by about that much, and those from the blank were mostly more negative than the measured ones.", "threshold_shift_of_all_cells_V": {"mean": -0.588, "standard_error": 0.077, "cells": 123, "mean_from_the_stack_with_no_layer": -0.32}, "r2SCAN": {"vacuum_step_hafnia_less_silica_eV": -1.034, "slab_gap_eV": 1.91, "highest_filled_state_shares": {"O": 0.45, "Si": 0.0, "Hf": 0.04, "V": 0.0, "Ag": 0.51}, "lowest_empty_state_shares": {"O": 0.26, "Si": 0.01, "Hf": 0.02, "V": 0.7, "Ag": 0.01}, "threshold_shift_V": -0.558, "largest_force_left_eV_per_angstrom": 0.102, "dopants": {"Ag": {"effective_coordination_number": 4.77, "oxygen_bond_angstrom": 2.447, "share_of_its_oxygens_on_Si": 0.2, "share_of_its_oxygens_on_Hf": 0.75}, "V": {"effective_coordination_number": 3.81, "oxygen_bond_angstrom": 1.708, "share_of_its_oxygens_on_Si": 0.2, "share_of_its_oxygens_on_Hf": 0.6}}, "Si_O_Si_bridges": 46, "oxygens_on_one_Si": 4, "O_O_bonds": 0}, "structure_from_the_learned_potentials": {"cell_angstrom": [10.5, 10.5, 29.0], "elements": "O O O Si O Si O Si O O O Si Si O Si O Si O O Si O O O Si Si O O O Si Si O Si O Si O Si O Si O Si O O Si O Si O O O O Si O O O O O O O O O O Si O Si O Si O O O O O Si O O O O O Hf O Hf Hf Hf Hf O O O O Hf O O Hf O O Hf O O Hf O O Hf O O O Hf O O O O Hf O Hf Hf O O O Hf O Hf O Hf O Hf O O Hf O O O O O O O O O O Hf Hf O Hf O Hf O O Hf O O O V O O O Ag O Ag V O Ag O O V V O O Ag O", "tags": "00010110010111000001011011011100011010101001101101001010110000110101000111112111221121212222221222112111212122122211121211122221211211212212211211111111111111111111", "positions_angstrom": [[5.747, 2.725, 7.622], [1.735, 3.892, 5.653], [0.318, 4.396, 7.8], [6.355, 2.978, 9.118], [6.294, 5.914, 7.482], [4.761, 4.017, 11.572], [1.288, 3.876, 10.065], [0.259, 4.372, 6.172], [9.318, 0.576, 5.392], [8.319, 5.672, 12.196], [5.131, 6.697, 5.386], [0.67, 8.782, 11.94], [0.624, 5.086, 9.223], [1.079, 2.293, 12.153], [8.843, 1.992, 6.052], [10.344, 5.91, 5.769], [7.461, 5.685, 8.584], [9.013, 8.357, 6.031], [1.593, 8.544, 7.756], [6.179, 9.187, 11.405], [6.5, 4.325, 5.431], [5.664, 9.018, 9.86], [10.304, 1.576, 14.32], [5.953, 2.95, 6.033], [1.719, 7.971, 9.26], [6.721, 7.797, 12.056], [3.918, 0.04, 8.618], [9.917, 5.67, 10.173], [9.893, 5.935, 11.793], [4.318, 8.97, 8.97], [9.634, 3.344, 5.562], [9.035, 6.769, 6.233], [1.346, 0.962, 8.424], [1.535, 3.77, 11.662], [3.143, 4.092, 11.816], [6.416, 5.857, 5.852], [0.706, 8.661, 10.311], [2.049, 9.017, 6.273], [7.102, 1.782, 9.908], [10.226, 0.905, 8.455], [7.143, 6.457, 9.939], [4.352, 7.884, 7.725], [3.193, 3.701, 6.381], [1.612, 6.364, 9.103], [6.939, 6.29, 11.536], [0.735, 9.336, 5.416], [3.157, 8.347, 9.906], [5.594, 5.408, 11.789], [9.304, 1.963, 7.621], [8.222, 1.02, 10.806], [8.743, 6.346, 7.806], [9.842, 10.011, 7.728], [0.532, 4.891, 12.384], [4.4, 3.028, 5.468], [7.445, 10.204, 11.358], [3.531, 5.275, 6.862], [5.129, 3.469, 10.084], [0.46, 4.386, 18.671], [7.236, 1.981, 5.717], [2.794, 10.474, 6.38], [9.833, 9.723, 6.128], [7.792, 6.409, 5.278], [10.37, 1.332, 12.736], [8.892, 1.764, 12.108], [3.943, 6.858, 6.488], [9.573, 0.81, 9.922], [7.516, 4.09, 8.901], [10.265, 7.448, 12.31], [2.828, 7.73, 5.675], [3.059, 2.506, 7.503], [2.815, 0.906, 7.733], [4.925, 9.623, 12.374], [9.19, 2.65, 19.725], [9.62, 9.426, 15.051], [0.241, 6.916, 18.156], [0.42, 0.267, 19.544], [0.431, 5.505, 23.292], [6.871, 3.002, 18.043], [0.663, 2.22, 19.164], [0.27, 8.993, 18.862], [2.182, 8.17, 22.187], [7.43, 5.506, 23.292], [8.971, 4.124, 16.961], [0.129, 10.255, 12.344], [7.431, 6.758, 21.708], [3.635, 9.618, 19.172], [9.18, 8.169, 22.19], [5.355, 3.036, 12.746], [7.428, 4.034, 21.904], [5.677, 2.918, 22.194], [0.429, 9.284, 21.904], [9.178, 4.358, 23.719], [7.431, 0.254, 23.298], [7.428, 1.508, 21.716], [5.622, 2.108, 15.402], [0.43, 0.253, 23.298], [5.685, 9.606, 23.719], [2.18, 4.356, 23.721], [8.3, 8.463, 16.243], [5.29, 2.78, 20.059], [7.433, 9.287, 21.9], [4.291, 0.97, 17.54], [7.284, 6.954, 19.494], [2.741, 5.652, 19.645], [5.675, 1.55, 23.67], [3.509, 9.734, 14.98], [2.178, 6.798, 23.659], [0.825, 5.986, 19.789], [5.68, 6.801, 23.662], [3.929, 5.506, 23.29], [4.097, 4.192, 19.316], [3.926, 4.033, 21.902], [9.178, 9.605, 23.722], [9.182, 1.548, 23.67], [10.475, 5.474, 16.75], [8.322, 1.395, 16.403], [3.386, 9.612, 17.077], [2.177, 1.546, 23.672], [10.067, 0.602, 16.086], [5.677, 4.36, 23.716], [4.594, 0.845, 19.554], [1.446, 9.441, 17.19], [3.665, 4.162, 14.624], [2.178, 2.916, 22.196], [0.43, 6.757, 21.706], [3.93, 6.758, 21.706], [2.182, 9.604, 23.717], [6.367, 0.396, 18.949], [9.182, 6.799, 23.664], [3.546, 4.099, 17.389], [1.864, 7.946, 19.998], [0.43, 1.506, 21.714], [5.323, 5.788, 19.259], [6.63, 9.653, 16.189], [9.178, 2.918, 22.195], [3.937, 7.474, 19.418], [3.927, 1.507, 21.714], [5.683, 8.17, 22.187], [9.122, 8.007, 20.019], [3.932, 0.253, 23.297], [3.934, 9.286, 21.903], [8.161, 5.129, 19.392], [6.456, 0.947, 16.969], [0.43, 4.033, 21.904], [9.371, 6.717, 15.732], [4.039, 7.752, 17.44], [2.635, 4.58, 15.991], [4.323, 7.445, 13.977], [1.139, 3.87, 15.87], [2.101, 8.596, 12.728], [8.407, 0.185, 19.927], [2.46, 2.785, 19.951], [5.564, 6.524, 16.159], [3.74, 8.858, 13.513], [9.254, 9.554, 17.608], [8.373, 3.286, 14.881], [2.023, 6.157, 16.122], [0.708, 1.702, 17.318], [8.299, 3.679, 18.508], [5.296, 3.465, 14.473], [7.326, 7.263, 17.586], [6.357, 4.662, 14.885], [0.942, 8.012, 14.989], [5.74, 8.159, 20.107]]}, "structure_after_r2SCAN": {"cell_angstrom": [10.5, 10.5, 29.0], "elements": "O O O Si O Si O Si O O O Si Si O Si O Si O O Si O O O Si Si O O O Si Si O Si O Si O Si O Si O Si O O Si O Si O O O O Si O O O O O O O O O O Si O Si O Si O O O O O Si O O O O O Hf O Hf Hf Hf Hf O O O O Hf O O Hf O O Hf O O Hf O O Hf O O O Hf O O O O Hf O Hf Hf O O O Hf O Hf O Hf O Hf O O Hf O O O O O O O O O O Hf Hf O Hf O Hf O O Hf O O O V O O O Ag O Ag V O Ag O O V V O O Ag O", "tags": "00010110010111000001011011011100011010101001101101001010110000110101000111112111221121212222221222112111212122122211121211122221211211212212211211111111111111111111", "positions_angstrom": [[5.747, 2.725, 7.622], [1.735, 3.892, 5.653], [0.318, 4.396, 7.8], [6.342, 2.995, 9.116], [6.294, 5.914, 7.482], [4.709, 4.019, 11.503], [1.225, 3.813, 10.062], [0.259, 4.372, 6.172], [9.318, 0.576, 5.392], [8.265, 5.621, 12.158], [5.131, 6.697, 5.386], [0.612, 8.715, 11.859], [0.616, 5.056, 9.23], [1.062, 2.257, 12.186], [8.843, 1.992, 6.052], [10.344, 5.91, 5.769], [7.461, 5.685, 8.584], [9.013, 8.357, 6.031], [1.593, 8.544, 7.756], [6.165, 9.175, 11.387], [6.5, 4.325, 5.431], [5.665, 9.003, 9.839], [10.285, 1.29, 14.301], [5.953, 2.95, 6.033], [1.719, 7.927, 9.238], [6.699, 7.782, 12.044], [3.918, 0.04, 8.618], [9.89, 5.636, 10.148], [9.839, 5.883, 11.769], [4.31, 8.968, 8.967], [9.634, 3.344, 5.562], [9.035, 6.769, 6.233], [1.346, 0.962, 8.424], [1.496, 3.731, 11.657], [3.094, 4.108, 11.752], [6.416, 5.857, 5.852], [0.648, 8.588, 10.237], [2.049, 9.017, 6.273], [7.07, 1.807, 9.938], [10.226, 0.905, 8.455], [7.114, 6.458, 9.928], [4.352, 7.884, 7.725], [3.193, 3.701, 6.381], [1.63, 6.316, 9.105], [6.897, 6.269, 11.518], [0.735, 9.336, 5.416], [3.145, 8.336, 9.892], [5.544, 5.401, 11.768], [9.304, 1.963, 7.621], [8.198, 1.022, 10.807], [8.743, 6.346, 7.806], [9.842, 10.011, 7.728], [0.485, 4.851, 12.363], [4.4, 3.028, 5.468], [7.425, 10.198, 11.346], [3.531, 5.275, 6.862], [5.082, 3.523, 10.0], [0.038, 4.098, 18.371], [7.236, 1.981, 5.717], [2.794, 10.474, 6.38], [9.833, 9.723, 6.128], [7.792, 6.409, 5.278], [10.372, 1.238, 12.715], [8.887, 1.738, 12.121], [3.943, 6.858, 6.488], [9.542, 0.825, 9.909], [7.516, 4.09, 8.901], [10.204, 7.4, 12.257], [2.828, 7.73, 5.675], [3.059, 2.506, 7.503], [2.815, 0.906, 7.733], [4.885, 9.608, 12.314], [8.828, 2.411, 19.427], [9.531, 9.133, 14.773], [-0.045, 6.628, 17.78], [-0.137, 0.02, 19.14], [0.068, 5.211, 22.966], [6.549, 2.636, 17.713], [0.336, 1.985, 18.872], [-0.126, 8.672, 18.626], [1.82, 7.876, 21.861], [7.067, 5.212, 22.966], [8.608, 3.859, 16.616], [0.111, 10.203, 12.207], [7.069, 6.464, 21.382], [3.254, 9.445, 18.917], [8.818, 7.875, 21.864], [5.3, 2.943, 12.577], [7.066, 3.74, 21.578], [5.315, 2.624, 21.868], [0.067, 8.99, 21.578], [8.816, 4.064, 23.393], [7.069, -0.04, 22.972], [7.066, 1.214, 21.39], [5.619, 1.776, 15.104], [0.068, -0.041, 22.972], [5.322, 9.312, 23.393], [1.818, 4.062, 23.396], [8.114, 8.113, 15.802], [4.946, 2.476, 19.727], [7.07, 8.993, 21.575], [4.177, 0.689, 17.271], [6.896, 6.655, 19.127], [2.351, 5.4, 19.284], [5.313, 1.256, 23.344], [3.337, 9.668, 14.806], [1.816, 6.504, 23.334], [0.436, 5.71, 19.453], [5.318, 6.507, 23.336], [3.566, 5.212, 22.964], [3.711, 3.909, 19.068], [3.564, 3.739, 21.576], [8.816, 9.311, 23.396], [8.819, 1.254, 23.344], [10.156, 5.144, 16.409], [8.279, 1.056, 16.384], [3.019, 9.491, 16.877], [1.815, 1.252, 23.347], [10.012, 0.185, 15.999], [5.315, 4.066, 23.39], [4.49, 0.502, 19.245], [1.06, 9.266, 16.903], [3.449, 3.73, 14.467], [1.816, 2.622, 21.871], [0.067, 6.463, 21.381], [3.568, 6.464, 21.381], [1.82, 9.31, 23.391], [6.221, -0.055, 18.608], [8.82, 6.505, 23.338], [3.12, 3.649, 17.184], [1.505, 7.691, 19.68], [0.067, 1.212, 21.389], [4.917, 5.534, 18.896], [6.517, 9.364, 15.674], [8.816, 2.624, 21.87], [3.558, 7.21, 19.086], [3.565, 1.213, 21.389], [5.32, 7.876, 21.862], [8.813, 7.614, 19.694], [3.57, -0.041, 22.971], [3.572, 8.992, 21.578], [7.687, 4.814, 19.028], [6.369, 0.562, 16.647], [0.068, 3.739, 21.579], [9.136, 6.349, 15.29], [3.655, 7.632, 17.136], [2.328, 4.185, 15.745], [4.231, 7.375, 13.85], [0.776, 3.595, 15.508], [2.06, 8.508, 12.591], [8.168, -0.048, 19.693], [2.049, 2.602, 19.717], [5.29, 6.548, 15.776], [3.664, 8.803, 13.377], [8.96, 9.112, 17.271], [8.231, 2.779, 14.596], [1.851, 5.795, 15.888], [0.713, 1.453, 17.084], [7.947, 3.369, 18.164], [5.149, 3.197, 14.33], [7.062, 7.017, 17.236], [6.102, 4.43, 14.801], [0.812, 7.645, 14.85], [5.363, 7.885, 19.77]]}, "run_times": ["melt and quench of 2 cells with the learned potential PET-MAD, 64 runs (164 atoms): 2,254 to 5,257 s each on 4 vCPUs (AMD EPYC, Intel Xeon).", "r²SCAN relaxation, 126 runs (164 atoms): 85 to 1,202 s each on 16 vCPUs (AMD EPYC, Intel Xeon).", "HSE06 single point, 4 runs (164 atoms): 884 to 1,703 s each on 16 vCPUs (Intel Xeon)."]}